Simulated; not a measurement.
{"formula": "Pb(AsF6)F", "space_group": "P-1", "property": "effective masses", "method": {"name": "r²SCAN+rVV10 without spin–orbit coupling or phonons, as the bare bands' conductivity masses, averaged over each edge's carriers at 300 K", "program": "The DFT code and BoltzTraP2 26.3.1"}, "notes": ["A carrier's mass is the harmonic mean over directions.", "The distance to the next band is the least at one k-point, among the states within 0.1 eV of the edge.", "Spin–orbit coupling on its heavy atoms can change the masses markedly.", "Values are capped at 50 mₑ. A heavier mass is only rough, and the interpolation's noise can make it far too light.", "Coordinates of k are in the reciprocal axes of the conventional cell.", "The remaining notes are on the crystal's structure and ground state.", "Without spin–orbit coupling, the gap in r²SCAN+rVV10 of a halide of Tl or Pb is typically about 10% too narrow.", "With spin–orbit coupling a gap in r²SCAN+rVV10 is usually too narrow, so it needn't be nearer the real one than the gap without."], "caution": "Some of these results are doubtful; see the notes after them.", "values": {"electron_mass_mₑ": 1.1, "electron_masses_by_direction_mₑ": {"at 6° from b": 0.66, "at 8° from a": 1.3, "at 3° from the normal to the ab plane": 2.3}, "electron_density_of_states_mass_mₑ": 1.2, "effective_density_of_conduction_states_at_300_K_per_cm3": 3.2e+19, "conduction_bottom_at": "zone-boundary point k = (0, 0.5, −0.5)", "distance_to_the_next_conduction_band_eV": 0.53, "hole_mass_mₑ": 5.5, "hole_masses_by_direction_mₑ": {"at 5° from the normal to the bc plane": 3.2, "at 2° from [011]": 4.5, "at 5° from [01−1]": "over 50"}, "hole_density_of_states_mass_mₑ": 5.9, "effective_density_of_valence_states_at_300_K_per_cm3": 3.6e+20, "valence_top_at": "Γ", "distance_to_the_next_valence_band_eV": 0.52}, "structure": {"cell": {"a": 4.608, "b": 7.194, "c": 7.355, "alpha": 106.36, "beta": 101.82, "gamma": 90.48}, "sites": [["Pb", "2i", 0.1753, 0.3466, 0.2914], ["As", "2i", 0.3508, 0.1868, 0.7858], ["F", "2i", 0.0702, 0.063, 0.8395], ["F", "2i", 0.1261, 0.185, 0.563], ["F", "2i", 0.2106, 0.4062, 0.8941], ["F", "2i", 0.2807, 0.5753, 0.5892], ["F", "2i", 0.3684, 0.6877, 0.2668], ["F", "2i", 0.4266, 0.8002, 0.9886], ["F", "2i", 0.4831, 0.9678, 0.6798]], "relaxed_in": "r²SCAN+rVV10", "starting_structure": "a measured one from the Crystallography Open Database"}, "ground_state": {"method": "r²SCAN+rVV10", "program": "dft", "energy_above_hull_meV_per_atom": 0, "magnetic_order": "none"}, "notes_on_the_results": {"notes": ["Holes, whose edge lies at Γ: 3.23 mₑ at 5° from the normal to the bc plane, 4.52 at 2° from [011] and 52 at 5° from [01−1], with a harmonic mean of 5.45. Their density-of-states mass, with all bands and valleys, is 5.93 mₑ. At the edge's own wavevector, the next band lies 0.98 eV lower. Among the states within 0.1 eV of the edge, that vertical distance falls to about 0.52 eV."], "on_the_method": {"known_error": "We have no test on bands as narrow as its holes', whose masses depend strongly on the functional, and whose real carriers often hop as small polarons."}}, "run_times": {"this_property": ["r²SCAN+rVV10 single point with band energies, 5 runs (18 atoms, 45 k-points): from 12 s (bands at 121 k-points) to 16 s (bands at 320 k-points) on 16 vCPUs (AMD EPYC), summing to 68 s.", "BoltzTraP2, band interpolation and Boltzmann transport (18 atoms, 3 bands, 644 irreducible k-points): 8 s on 4 vCPUs (Intel Xeon).", "Together these used 19 vCPU-minutes."]}}